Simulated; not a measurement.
{"formula": "C17H18O2", "space_group": "P2_1", "property": "band gap", "method": {"name": "HSE06, without phonons or spin–orbit coupling, but for the values that name the coupling", "program": "dft", "known_error": "In our tests on crystals of molecules or rare-gas atoms, HSE06's gap was 2 to 4.6 eV narrower than our G₀W₀'s and 3.8 narrower than one measured band gap, though 0.3 above one edge of absorption."}, "notes": ["Coordinates of k are in the reciprocal axes of the conventional cell."], "structure": {"cell": {"a": 6.34, "b": 10.14, "c": 10.609, "beta": 103.83}, "sites": [["C", "2a", -0.0049, 0, 0.1301], ["C", "2a", 0.0034, 0.0309, 0.2657], ["C", "2a", 0.1656, 0.1018, 0.3392], ["C", "2a", 0.1775, 0.0531, 0.0758], ["C", "2a", 0.2274, 0.671, 0.3012], ["C", "2a", 0.2589, 0.9475, 0.6281], ["C", "2a", 0.2897, 0.6897, 0.4348], ["C", "2a", 0.281, 0.178, 0.1436], ["C", "2a", 0.3544, 0.7205, 0.2219], ["C", "2a", 0.3559, 0.8235, 0.6925], ["C", "2a", 0.3505, 0.1547, 0.2904], ["C", "2a", 0.3946, 0.3085, 0.5893], ["C", "2a", 0.4248, 0.8474, 0.8398], ["C", "2a", 0.4521, 0.2798, 0.3631], ["C", "2a", 0.4552, 0.2886, 0.723], ["C", "2a", 0.4786, 0.7596, 0.4914], ["C", "2a", 0.4711, 0.2238, 0.0905], ["H", "2a", 0.127, 0.4928, 0.6946], ["H", "2a", 0.0797, 0.6167, 0.2603], ["H", "2a", 0.1163, 0.0681, 0.9714], ["H", "2a", 0.1585, 0.2569, 0.1266], ["H", "2a", 0.1639, 0.1209, 0.4396], ["H", "2a", 0.188, 0.6485, 0.4937], ["H", "2a", 0.2293, 0.7478, 0.6744], ["H", "2a", 0.2462, 0.3617, 0.5456], ["H", "2a", 0.2811, 0.8753, 0.8738], ["H", "2a", 0.3057, 0.7051, 0.1177], ["H", "2a", 0.3015, 0.9752, 0.0883], ["H", "2a", 0.3282, 0.3578, 0.3437], ["H", "2a", 0.378, 1.0235, 0.6145], ["H", "2a", 0.3542, 0.3267, 0.7843], ["H", "2a", 0.4088, 0.6441, 0.8983], ["H", "2a", 0.4133, 0.2441, -0.0131], ["H", "2a", 0.4597, 0.4294, 0.1385], ["H", "2a", 0.478, 0.078, 0.3089], ["O", "2a", 0.0654, 0.969, 0.5946], ["O", "2a", 0.152, 0.4334, 0.936]], "relaxed_in": "r²SCAN+rVV10", "starting_structure": "a measured one from the Crystallography Open Database"}, "values": {"band_gap_eV": 4.42, "gap_type": "indirect, but nearly direct", "valence_top_at": "zone-boundary point k = (0.5, 0, 0)", "conduction_bottom_at": "zone-boundary point k = (0.5, 0, −0.5)", "least_direct_gap_eV": 4.45, "least_direct_gap_at": "zone-boundary point k = (0.5, 0, −0.5)", "band_gap_with_spin_orbit_eV": 4.42}, "ground_state": {"method": "r²SCAN+rVV10", "program": "dft", "energy_above_hull_meV_per_atom": 165, "band_gap_eV": 3.24, "magnetic_order": "none"}, "notes_on_the_results": {"notes": ["Spin–orbit coupling doesn't change the gap in r²SCAN on this structure, and so is taken not to change HSE06's.", "The remaining notes are on the crystal's structure and ground state.", "Its volume ends 6% smaller and its cell's b ends 8% shorter than in the measured structure from which it began. The calculation leaves out thermal and zero-point expansion."]}, "run_times": {"this_property": ["HSE06 single point with band energies (74 atoms, 12 k-points, bands at 7 k-points): 27 s on 32 vCPUs (AMD EPYC).", "r²SCAN single point, 2 runs (74 atoms): 9 s (20 k-points) and 51 s (60 k-points) on 16 vCPUs.", "r²SCAN single point with band energies, 3 runs (74 atoms, 20 k-points): from 12 s (bands at 10 k-points) to 1.8 min (bands at 59 k-points) on 16 vCPUs, summing to 2.9 min.", "r²SCAN+SOC single point with band energies (74 atoms, 20 k-points, with a search for the band edges over many further k-points): 1.7 min on 16 vCPUs (AMD EPYC).", "Together these used 1.7 vCPU-hours.", "Of these, the runs added for a study of the band edges with spin–orbit coupling (methods run: r²SCAN, r²SCAN+SOC) used 89 vCPU-minutes.", "A calculation may also rest on runs that weren't added for it."]}}